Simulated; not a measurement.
{"formula": "Ba2ZnBiAs", "space_group": "P2_1/m", "property": "Bader charges", "method": {"name": "r²SCAN+rVV10, with Bader's analysis of the density", "program": "our DFT code", "known_error": "In our tests on over 100 crystals, our DFT code's and VASP's mean charges of an element differed by 0.01 e in the median, and by about 0.3 e at most, in perchlorates, where our DFT code's match a calculation with all the electrons."}, "notes": ["A Bader charge is not an oxidation state: in a salt it's usually smaller, and in an alloy it also counts how the atoms share the space.", "Our own script averages the atoms' charges, and gives any maximum of the density on a bond between two like atoms of a non-metal or metalloid to those atoms.", "The values leave out spin–orbit coupling.", "The remaining notes are on the crystal's structure and ground state.", "Without spin–orbit coupling, the gap in r²SCAN+rVV10 of a compound of Pb, Bi or Po can be far wider than the real one, as it is in PbTe and Bi₂Te₃.", "With spin–orbit coupling a gap in r²SCAN+rVV10 is usually too narrow, so it needn't be nearer the real one than the gap without."], "values": {"mean_charges_e": {"Ba": 1.32, "Zn": 0.09, "Bi": -1.23, "As": -1.51}, "mean_basin_volumes_Å3": {"Ba": 31.0, "Zn": 22.2, "Bi": 54.2, "As": 39.3}}, "structure": {"cell": {"a": 7.86, "b": 4.691, "c": 10.046, "beta": 106.4}, "sites": [["Ba", "2e", 0.1993, 0.25, 0.3982], ["Ba", "2e", 0.2369, 0.25, 0.9682], ["Zn", "2e", 0.5179, 0.25, 0.7378], ["Bi", "2e", 0.6798, 0.25, 0.3036], ["As", "2e", 0.8286, 0.25, 0.8261]], "relaxed_in": "r²SCAN+rVV10", "starting_structure": "a calculated one from the Alexandria database"}, "ground_state": {"method": "r²SCAN+rVV10", "program": "our DFT code", "energy_above_hull_meV_per_atom": 26, "magnetic_order": "none"}, "run_times": {"this_property": ["Our DFT code, r²SCAN+rVV10 single point with Bader charges (10 atoms, 120 k-points): 15 s on 16 vCPUs (AMD EPYC)."]}}